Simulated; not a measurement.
{"formula": "CrPt9Ga2", "space_group": "P4/mmm", "property": "orbital make-up of the electronic states", "method": {"name": "r²SCAN, with Löwdin's projections of the states", "program": "our DFT code", "known_error": "In our tests on 61 crystals, our DFT code and VASP agreed within 0.05 eV on a centre and 1 point on a share nine times in ten, but another choice of orbitals often changes a share by 10 to 60% of itself, and typically moves a centre by 0.1 eV, or by 0.3 for an early metal's d and 0.7 for a metal's p."}, "notes": ["Our DFT code projects the states on free atoms' orbitals, made orthogonal by Löwdin's method, and our own script averages over energy, so counts and shares are approximate.", "A shell's centre is the mean energy of the middle 80% of its filled states, over all its element's atoms, and its marks are the means around their 10% and 90% points. Its count includes its share of the bonds, so a formally empty shell has one too.", "Energies are from the Fermi level, and states are counted down to −12 eV, or −17 for Cr 3d, Ga 4s and Ga 4p. A shell may have gaps between its marks, so its centre is a mean and needn't be a level. Weight in a distant band can pull a mark far out, and the centre too.", "Densities of states are of both spins, and are converged to about 5%, except beside narrow peaks and in dips. Those at the Fermi level are averaged over about 0.1 eV, so beside a steep edge they take in its tail.", "The rest of the states lies in shells that aren't named, such as most elements' outer s, or in no orbital, as between the atoms. Most metals' empty p shells aren't projected on, so their neighbours' counts and shares take in part of that weight.", "These states are calculated without spin–orbit coupling, which would split Pt 5d.", "The remaining notes are on the crystal's structure and ground state.", "r²SCAN puts the magnetic metals Cr, Fe and Co too low in energy beside many of their compounds, so one that has been made can seem unstable, most of all where that element is among its competing phases.", "r²SCAN can give a metal moments that are too large, or that the real one lacks, and can choose the wrong order."], "caution": "The crystal's structure or ground state is in some doubt; see the notes after the results.", "values": {"filled_shells": {"Cr 3d": {"electrons_per_atom": 4.9, "centre_eV": -2.11, "lower_mark_eV": -5.3, "upper_mark_eV": -0.2}, "Pt 5d": {"electrons_per_atom": 8.9, "centre_eV": -3.57, "lower_mark_eV": -6.1, "upper_mark_eV": -1.1}, "Ga 4s": {"electrons_per_atom": 1.2, "centre_eV": -7.05, "lower_mark_eV": -9.9, "upper_mark_eV": -1.0}, "Ga 4p": {"electrons_per_atom": 2.1, "centre_eV": -5.05, "lower_mark_eV": -8.0, "upper_mark_eV": -1.7}}, "states_at_the_fermi_level_per_eV_per_atom": 0.97, "mean_states_per_eV_per_atom_in_ranges_from_the_fermi_level": {"−1.5 to 0 eV": 0.87, "−0.3 to 0 eV": 0.91, "0 to 0.3 eV": 0.77, "0 to 1.5 eV": 0.35}, "shares_at_the_fermi_level_percent": {"Pt 5d": 71, "Cr 3d": 22, "Ga 4p": 2, "Ga 4s": 1, "the rest": 5}, "states_at_the_fermi_level_per_eV_per_atom_of_its_element": {"Cr 3d": 2.56, "Pt 5d": 0.92, "Ga 4s": 0.052, "Ga 4p": 0.096}}, "structure": {"cell": {"a": 3.912, "c": 11.678}, "sites": [["Cr", "1a", 0, 0, 0], ["Pt", "1c", 0.5, 0.5, 0], ["Pt", "2e", 0, 0.5, 0.5], ["Pt", "2h", 0.5, 0.5, 0.3328], ["Pt", "4i", 0, 0.5, 0.1654], ["Ga", "2g", 0, 0, 0.3344]], "relaxed_in": "r²SCAN", "starting_structure": "a calculated one from the Alexandria database"}, "ground_state": {"method": "r²SCAN", "program": "our DFT code", "energy_above_hull_meV_per_atom": 20, "magnetic_order": "ferromagnetic", "kind_of_order_is_decided_in_this_method": false}, "notes_on_the_results": {"notes": ["Within 1.5 eV of the Fermi level the density of states, per eV and atom and averaged over about 0.1 eV, is highest (1.19) at the lower end of that range. Within 1.5 eV of the Fermi level it is lowest (0.13) at +1.00 eV.", "The remaining notes are on the crystal's structure and ground state.", "The magnetic order is undecided, since the lowest states are too close to rank with confidence."]}, "run_times": {"this_property": ["Our DFT code, r²SCAN single point with density of states, 2 runs (12 atoms, 1,734-point k-mesh for the density of states, spin-polarised): 42 s (243 k-points) and 79 s (980 k-points) on 16 vCPUs (AMD EPYC)."]}}